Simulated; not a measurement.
{"formula": "Eu2Co12P7", "space_group": "P-6", "property": "electric field gradients and quadrupole couplings", "method": {"name": "r²SCAN", "program": "dft", "known_error": "In our tests on 74 crystals, none a known magnet or with a U, 83 quadrupole couplings lay typically 10% from the measured ones, but small ones can be far off, and in four salts with nearly degenerate d orbitals Fe's Mössbauer splittings were mostly 1.6 to 3 times too large."}, "notes": ["The gradients are for atoms at rest. Vzz is the tensor's principal value of largest size. A coupling is the size of eQVzz/h, for the isotope's tabulated quadrupole moment Q (Stone, IAEA, INDC(NDS)-0833, 2021). A site's number counts its element's sites in the structure's order.", "Spin–orbit coupling is left out, which can move the gradients at and beside Eu. In our tests it moved some heavy elements' by next to nothing, and Bi's in Bi₂Se₃ by over half.", "We haven't compared a gradient at Eu with measurement, so the known error doesn't cover it.", "The gradients are those of the magnetic state, whose order, uneven filling of the orbitals or slight distortion can give a site a gradient or an asymmetry that the structure's symmetry forbids. Where it makes a site's atoms differ, the largest is given. An NQR line leaves out the hyperfine field of that order, which would split it.", "The remaining notes are on the crystal's structure and ground state.", "r²SCAN puts Eu's filled 4f levels too high, which narrows the gap of a compound of divalent Eu or closes it, and its volume can be 5% too small. It also binds trivalent Eu too weakly, by about 0.6 eV for each Eu atom beyond its usual error, in our test against measurement. r²SCAN puts the magnetic metals Cr, Fe and Co too low in energy beside many of their compounds, so one that has been made can seem unstable, most of all where that element is among its competing phases.", "r²SCAN can give a metal moments that are too large, or that the real one lacks, and can choose the wrong order."], "caution": "The crystal's structure or ground state is in some doubt; see the notes after the results.", "values": {"sites": {"Eu1": {"Vzz_1e21_V_per_m2": 0.95, "asymmetry": 0.0, "isotope": "151Eu", "quadrupole_coupling_size_MHz": 20.7, "highest_NQR_line_MHz": 6.2}, "Eu2": {"Vzz_1e21_V_per_m2": null}, "Co1": {"Vzz_1e21_V_per_m2": -3.42, "asymmetry": 0.45, "Vzz_axis": "at right angles to c", "isotope": "59Co", "quadrupole_coupling_size_MHz": 34.8, "highest_NQR_line_MHz": 7.29}, "Co2": {"Vzz_1e21_V_per_m2": -2.54, "asymmetry": 0.61, "Vzz_axis": "at right angles to c (towards a neighbouring P)", "isotope": "59Co", "quadrupole_coupling_size_MHz": 25.7, "highest_NQR_line_MHz": 5.3}, "Co3": {"Vzz_1e21_V_per_m2": -2.34, "asymmetry": 0.43, "Vzz_axis": "at right angles to c", "isotope": "59Co", "quadrupole_coupling_size_MHz": 23.8, "highest_NQR_line_MHz": 5.01}, "Co4": {"Vzz_1e21_V_per_m2": -4.41, "asymmetry": 0.76, "Vzz_axis": "at right angles to c (towards a neighbouring P)", "isotope": "59Co", "quadrupole_coupling_size_MHz": 44.8, "highest_NQR_line_MHz": 9.0}, "P1": {"Vzz_1e21_V_per_m2": 4.56, "asymmetry": 0.0}, "P2": {"Vzz_1e21_V_per_m2": -2.71, "asymmetry": 0.32}, "P3": {"Vzz_1e21_V_per_m2": 0.65, "asymmetry": 0.32}}}, "structure": {"cell": {"a": 8.972, "c": 3.639}, "sites": [["Eu", "1a", 0, 0, 0], ["Eu", "1d", "1/3", "2/3", 0.5], ["Co", "3j", 0.0912, 0.3904, 0], ["Co", "3j", 0.395, 0.2161, 0], ["Co", "3k", 0.0495, 0.7625, 0.5], ["Co", "3k", 0.5494, 0.1265, 0.5], ["P", "1e", "2/3", "1/3", 0], ["P", "3j", 0.0774, 0.636, 0], ["P", "3k", 0.2665, 0.0426, 0.5]], "relaxed_in": "r²SCAN", "starting_structure": "a calculated one from the Materials Project"}, "ground_state": {"method": "r²SCAN", "program": "dft", "energy_above_hull_meV_per_atom": 3, "magnetic_order": "ferromagnetic", "kind_of_order_is_decided_in_this_method": false}, "notes_on_the_results": {"notes": ["In 10²¹ V/m², Vzz comes out as −3.61 (asymmetry 0.00) at Eu2. That isn't given as a value, since the f shell isn't half full, and this calculation can't be relied on for which of its orbitals are filled.", "By Löwdin's projections, Co1's d orbitals hold 7.95 electrons, and dxy + dx²−y² − (dxz + dyz)/2 − dz² is −0.04, with z along the axis of Vzz; Co2's d orbitals hold 8.01 electrons, and dxy + dx²−y² − (dxz + dyz)/2 − dz² is −0.02, with z along the axis of Vzz; Co4's d orbitals hold 7.87 electrons, and dxy + dx²−y² − (dxz + dyz)/2 − dz² is −0.07, with z along the axis of Vzz. These counts move charge from anions to cations, so they compare only between sites with like neighbours, and to about 0.03 electron. A positive imbalance makes Vzz more positive, but uneven p orbitals, which aren't counted, often outweigh it.", "At Eu1, P1, P2 and P3, a coarser mesh of k-points may change the gradient by up to a quarter, or by 0.04 × 10²¹ V/m² where it is small.", "The remaining notes are on the crystal's structure and ground state.", "The magnetic order is undecided, since the lowest states are too close to rank with confidence."]}, "run_times": {"this_property": ["r²SCAN single point with electric field gradients, 2 runs (21 atoms, spin-polarised): 3.6 min (504 k-points) and 5.0 min (882 k-points) on 16 vCPUs (AMD EPYC).", "r²SCAN single point (21 atoms, 504 k-points, spin-polarised): 4.3 min on 16 vCPUs (AMD EPYC).", "Together these used 3.5 vCPU-hours."]}}